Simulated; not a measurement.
{"material": "amorphous SiO₂/largely crystalline HfO₂ with an oxide layer of 75% Ag and 25% Ti", "family": "dipole layers between amorphous silica and largely crystalline hafnia", "design": {"dopant": "Ag", "codopant": "Ti", "share": 25}, "added_cations_1e14_per_cm2": {"Ag": 5.44, "Ti": 1.81}, "method": "Learned potentials made this structure. NEP89 quenched the two films, and PET-MAD relaxed them, and then, with every mass set to 25 u, melted the middle of the stack at 5000 K, held it at 3200 K for 4.5 ps, cooled it to 1400 K in 9 ps and then to 100 K, and relaxed it. r²SCAN at 500 eV (PAW, Γ point, dipole correction) then relaxed it for up to 12 steps, towards 0.12 eV/Å. Atoms tagged 0 stayed where the potentials put them, and those tagged 2 moved as one body. The undoped stacks' and crystalline oxides' values were calculated beforehand in the DFT code, with the same PAW files. A threshold shift is the vacuum step of a blank, which is the same stack with a layer of HfO₂, less this stack's.", "check_against_measurements": "This method missed its check: for six elements, differences between mean shifts were 0.32 V off, where 0.25 was allowed and predicting no change gives 0.44. That supports a large change's direction, and not its size. The other quantities are unchecked. No measured shift was compared for Ag. Measured with Ti alone, in other stacks: about +0.25 V for 1 nm of its oxide (Maeng et al., Applied Physics Letters 96, 082905, 2010).", "limits": "There is no silicon channel, gate metal or fixed charge, and the layer was put at the interface by hand. The potentials have no explicit long-range electrostatics. PET-MAD's energies favour large dipoles more than r²SCAN's do, so it probably exaggerates differences between layers. The slab's free faces can set its gap. The melt's height is fixed by an assumed volume for each oxide, which the added thickness mostly repeats.", "note": "This is one small glass. Its step scatters from glass to glass by 0.6 to 1.2 V, depending on the layer, so only the mean of many is a prediction. A state's shares are as the DFT code divides it among the atoms, and another division would give other shares.", "zero_of_the_shifts": "The blank only adds HfO₂ to HfO₂, which should shift nothing, yet its vacuum step lies 0.26 ± 0.05 V from that of the stack with no layer, for an unknown cause. So the zero of these shifts is unsure by about that much, and those from the blank were mostly more negative than the measured ones.", "threshold_shift_of_all_cells_V": {"mean": -0.882, "standard_error": 0.079, "cells": 122, "mean_from_the_stack_with_no_layer": -0.603}, "r2SCAN": {"vacuum_step_hafnia_less_silica_eV": 0.417, "slab_gap_eV": 2.598, "highest_filled_state_shares": {"Si": 0.0, "O": 0.52, "Hf": 0.03, "Ag": 0.44, "Ti": 0.0}, "lowest_empty_state_shares": {"Si": 0.27, "O": 0.52, "Hf": 0.01, "Ag": 0.2, "Ti": 0.01}, "threshold_shift_V": -2.392, "largest_force_left_eV_per_angstrom": 0.118, "dopants": {"Ag": {"effective_coordination_number": 2.8, "oxygen_bond_angstrom": 2.248, "share_of_its_oxygens_on_Si": 0.75, "share_of_its_oxygens_on_Hf": 0.69}, "Ti": {"effective_coordination_number": 3.95, "oxygen_bond_angstrom": 1.824, "share_of_its_oxygens_on_Si": 0.5, "share_of_its_oxygens_on_Hf": 0.62}}, "Si_O_Si_bridges": 41, "oxygens_on_one_Si": 14, "O_O_bonds": 0}, "structure_from_the_learned_potentials": {"cell_angstrom": [10.5, 10.5, 29.0], "elements": "Si Si O O O Si O Si Si O O Si O O Si O O O O O O Si O O Si Si Si Si O O O Si O O O O Si O Si O O O O O Si O O O Si O O Si O Si O O Si O O O Si O Si O O O O O Si O Si O O O O Hf O Hf O Hf O O Hf O Hf Hf O O Hf O O O Hf O Hf O Hf O O O Hf O Hf O Hf Hf O Hf O O O O O O O O O O O O Hf O O O O Hf Hf O O Hf O O O Hf Hf Hf O Hf O O Hf O O O O Ag O O Ag O Ag Ag O Ti O Ti O Ag Ag", "tags": "011011000100011110110110101111011001110111111100100100111010000011000100212111112222122221121212211111221112212111212121221212121222212221112211111111111111111", "positions_angstrom": [[5.265, 9.789, 6.457], [7.585, 5.752, 9.483], [2.397, 7.58, 12.063], [4.364, 3.748, 6.862], [8.615, 5.205, 10.597], [1.258, 6.5, 12.452], [2.082, 4.79, 7.512], [4.171, 7.804, 8.47], [0.012, 1.104, 7.184], [3.737, 9.785, 12.217], [4.382, 6.175, 8.189], [0.307, 8.926, 6.192], [2.952, 1.602, 7.667], [7.696, 0.006, 14.095], [8.308, 8.789, 11.254], [7.626, 6.29, 14.639], [6.409, 5.316, 12.531], [5.263, 8.869, 7.834], [10.457, 3.556, 11.675], [6.992, 9.558, 10.854], [6.665, 4.502, 8.982], [3.77, 8.308, 11.624], [1.676, 2.911, 9.378], [0.81, 10.486, 6.295], [9.113, 0.199, 13.293], [8.231, 9.89, 6.429], [3.532, 10.018, 16.224], [6.424, 6.78, 11.855], [1.99, 5.263, 13.198], [6.543, 3.971, 14.91], [0.596, 0.721, 8.682], [7.295, 4.873, 13.843], [10.472, 2.723, 14.467], [3.448, 6.298, 5.821], [4.139, 8.991, 5.531], [9.361, 9.626, 12.126], [3.816, 2.722, 11.214], [8.641, 4.22, 13.286], [2.056, 1.378, 9.0], [0.624, 5.982, 11.046], [9.218, 8.219, 10.023], [2.486, 0.723, 15.987], [6.471, 6.672, 10.235], [2.285, 3.643, 15.24], [10.178, 4.752, 10.599], [3.341, 3.101, 12.727], [1.498, 8.148, 5.401], [10.365, 4.466, 8.988], [9.715, 3.042, 13.066], [6.758, 9.815, 5.77], [2.825, 8.132, 7.612], [5.56, 3.614, 9.85], [8.307, 6.558, 8.281], [2.994, 7.885, 6.004], [3.954, 8.16, 10.011], [3.099, 1.386, 10.404], [3.027, 4.247, 13.927], [8.932, 0.849, 6.82], [9.009, 1.659, 12.611], [9.318, 9.075, 5.503], [3.603, 5.219, 7.082], [0.397, 2.699, 7.073], [4.455, 2.186, 7.468], [5.073, 0.924, 6.631], [4.007, 4.081, 10.192], [0.147, 7.154, 13.42], [5.297, 2.321, 8.867], [10.45, 8.149, 7.61], [1.056, 3.74, 8.182], [5.055, 7.523, 12.307], [9.045, 8.014, 8.44], [8.076, 9.159, 7.862], [2.158, 5.648, 23.539], [9.465, 8.028, 16.126], [9.154, 5.648, 23.536], [5.746, 8.386, 18.395], [6.772, 2.065, 16.937], [3.947, 5.334, 19.422], [4.985, 10.188, 15.501], [9.076, 9.004, 17.896], [9.147, 2.839, 23.595], [2.153, 0.398, 23.545], [0.405, 1.69, 23.173], [0.409, 0.436, 21.59], [3.833, 0.551, 19.559], [9.161, 9.527, 22.076], [9.159, 0.399, 23.547], [0.404, 3.162, 21.787], [3.906, 6.938, 23.172], [3.934, 9.775, 17.846], [0.936, 4.862, 17.604], [5.656, 8.088, 23.599], [7.345, 5.804, 19.486], [5.652, 0.398, 23.532], [0.583, 5.688, 19.328], [7.414, 0.431, 21.589], [2.157, 4.276, 22.068], [2.038, 1.524, 19.345], [5.301, 1.778, 19.201], [0.527, 10.157, 17.799], [5.647, 5.107, 16.337], [5.383, 9.567, 19.947], [9.152, 4.273, 22.07], [7.392, 5.684, 21.589], [6.992, 2.709, 18.782], [0.385, 0.8, 16.013], [4.23, 5.123, 14.598], [5.649, 4.278, 22.072], [2.158, 2.84, 23.596], [5.437, 6.743, 19.493], [2.156, 8.09, 23.597], [9.204, 4.986, 19.811], [2.263, 9.5, 19.944], [7.044, 9.581, 17.44], [7.411, 8.408, 21.787], [0.137, 7.578, 18.615], [5.651, 5.646, 23.55], [9.373, 9.83, 19.779], [3.894, 0.429, 21.584], [0.239, 2.422, 17.077], [5.657, 9.519, 22.068], [5.649, 2.838, 23.596], [2.161, 4.503, 19.994], [3.907, 8.404, 21.779], [7.731, 7.608, 18.727], [3.901, 1.689, 23.165], [7.019, 0.417, 15.997], [3.903, 3.152, 21.771], [5.843, 4.29, 19.972], [7.405, 6.937, 23.173], [0.409, 8.408, 21.777], [0.411, 5.685, 21.584], [7.399, 3.158, 21.777], [0.015, 0.982, 19.497], [0.409, 6.942, 23.167], [2.158, 9.526, 22.07], [3.91, 5.681, 21.588], [1.888, 8.54, 18.28], [10.112, 5.311, 15.429], [2.66, 6.806, 18.867], [7.402, 1.692, 23.168], [9.161, 8.088, 23.599], [5.503, 7.076, 16.716], [8.847, 2.062, 19.296], [5.529, 2.644, 11.238], [3.142, 6.875, 15.274], [7.09, 4.652, 17.811], [4.267, 4.514, 17.603], [1.862, 10.169, 13.176], [8.982, 0.237, 16.526], [2.882, 2.779, 17.695], [5.79, 10.488, 12.728], [7.778, 7.584, 12.262], [0.636, 3.934, 16.06], [10.458, 0.009, 14.188], [9.452, 6.824, 14.832], [2.553, 8.676, 16.189], [6.241, 0.48, 9.592], [5.813, 8.081, 14.637]]}, "structure_after_r2SCAN": {"cell_angstrom": [10.5, 10.5, 29.0], "elements": "Si Si O O O Si O Si Si O O Si O O Si O O O O O O Si O O Si Si Si Si O O O Si O O O O Si O Si O O O O O Si O O O Si O O Si O Si O O Si O O O Si O Si O O O O O Si O Si O O O O Hf O Hf O Hf O O Hf O Hf Hf O O Hf O O O Hf O Hf O Hf O O O Hf O Hf O Hf Hf O Hf O O O O O O O O O O O O Hf O O O O Hf Hf O O Hf O O O Hf Hf Hf O Hf O O Hf O O O O Ag O O Ag O Ag Ag O Ti O Ti O Ag Ag", "tags": "011011000100011110110110101111011001110111111100100100111010000011000100212111112222122221121212211111221112212111212121221212121222212221112211111111111111111", "positions_angstrom": [[5.265, 9.789, 6.457], [7.579, 5.765, 9.475], [2.332, 7.799, 12.028], [4.364, 3.748, 6.862], [8.634, 5.274, 10.587], [1.259, 6.614, 12.314], [2.082, 4.79, 7.512], [4.171, 7.804, 8.47], [0.012, 1.104, 7.184], [3.922, 9.844, 12.147], [4.382, 6.175, 8.189], [0.307, 8.926, 6.192], [2.952, 1.602, 7.667], [7.865, 0.275, 13.884], [8.291, 8.718, 11.252], [7.435, 6.027, 14.493], [6.359, 5.192, 12.291], [5.263, 8.869, 7.834], [10.558, 3.772, 11.678], [6.992, 9.496, 10.818], [6.665, 4.502, 8.982], [3.789, 8.358, 11.602], [1.678, 2.911, 9.372], [0.81, 10.486, 6.295], [9.299, 0.228, 13.108], [8.231, 9.89, 6.429], [3.683, 10.234, 15.942], [6.367, 6.728, 11.799], [2.089, 5.393, 12.952], [6.336, 3.75, 14.677], [0.596, 0.721, 8.682], [7.145, 4.629, 13.632], [10.482, 2.706, 14.328], [3.448, 6.298, 5.821], [4.139, 8.991, 5.531], [9.385, 9.503, 12.095], [3.793, 2.736, 11.178], [8.47, 3.925, 13.099], [2.056, 1.378, 9.0], [0.683, 6.14, 10.86], [9.206, 8.17, 10.019], [2.629, 0.931, 15.696], [6.464, 6.717, 10.175], [2.244, 3.82, 15.06], [10.216, 4.886, 10.555], [3.308, 3.142, 12.658], [1.498, 8.148, 5.401], [10.365, 4.466, 8.988], [9.779, 3.013, 12.903], [6.758, 9.815, 5.77], [2.825, 8.132, 7.612], [5.558, 3.622, 9.845], [8.307, 6.558, 8.281], [2.994, 7.885, 6.004], [3.939, 8.181, 9.991], [3.094, 1.377, 10.388], [3.049, 4.387, 13.78], [8.932, 0.849, 6.82], [9.386, 1.59, 12.237], [9.318, 9.075, 5.503], [3.603, 5.219, 7.082], [0.397, 2.699, 7.073], [4.455, 2.186, 7.468], [5.073, 0.924, 6.631], [4.001, 4.084, 10.146], [0.052, 7.077, 13.262], [5.297, 2.321, 8.867], [10.45, 8.149, 7.61], [1.056, 3.74, 8.182], [4.994, 7.443, 12.259], [9.045, 8.014, 8.44], [8.076, 9.159, 7.862], [2.324, 5.803, 23.249], [9.285, 8.01, 15.824], [9.319, 5.803, 23.245], [5.897, 8.532, 18.114], [7.098, 2.239, 16.808], [4.105, 5.535, 19.144], [5.145, 10.44, 15.248], [9.221, 9.144, 17.623], [9.313, 2.993, 23.305], [2.318, 0.552, 23.255], [0.57, 1.844, 22.883], [0.574, 0.591, 21.299], [4.028, 0.717, 19.28], [9.326, 9.682, 21.785], [9.324, 0.554, 23.256], [0.57, 3.317, 21.496], [4.072, 7.093, 22.881], [4.072, 9.96, 17.55], [1.04, 5.1, 17.33], [5.821, 8.242, 23.308], [7.504, 5.983, 19.203], [5.817, 0.552, 23.241], [0.733, 5.907, 19.083], [7.579, 0.585, 21.299], [2.322, 4.43, 21.778], [2.232, 1.679, 19.064], [5.529, 1.913, 18.991], [0.698, 10.302, 17.5], [5.834, 5.217, 16.086], [5.522, 9.712, 19.655], [9.317, 4.428, 21.779], [7.557, 5.839, 21.299], [7.204, 2.881, 18.647], [0.53, 0.988, 15.762], [4.273, 5.251, 14.402], [5.814, 4.432, 21.782], [2.324, 2.995, 23.306], [5.612, 6.917, 19.252], [2.322, 8.245, 23.307], [9.369, 5.17, 19.516], [2.42, 9.66, 19.653], [7.182, 9.756, 17.182], [7.576, 8.563, 21.496], [0.3, 7.76, 18.28], [5.817, 5.8, 23.26], [9.532, 9.985, 19.472], [4.059, 0.583, 21.294], [0.342, 2.554, 16.951], [5.822, 9.674, 21.778], [5.814, 2.993, 23.306], [2.31, 4.704, 19.696], [4.072, 8.559, 21.488], [7.876, 7.787, 18.463], [4.066, 1.843, 22.875], [7.189, 0.637, 15.801], [4.068, 3.307, 21.48], [6.012, 4.46, 19.687], [7.571, 7.092, 22.883], [0.574, 8.563, 21.486], [0.576, 5.84, 21.294], [7.564, 3.313, 21.486], [0.21, 1.136, 19.217], [0.574, 7.096, 22.877], [2.323, 9.681, 21.78], [4.076, 5.836, 21.297], [2.064, 8.734, 17.981], [9.915, 5.272, 15.249], [2.836, 6.997, 18.551], [7.567, 1.846, 22.877], [9.326, 8.243, 23.308], [5.624, 7.213, 16.456], [9.064, 2.24, 19.14], [5.512, 2.642, 11.221], [3.295, 7.038, 15.079], [7.258, 4.826, 17.535], [4.416, 4.696, 17.34], [2.047, 10.38, 13.032], [9.155, 0.336, 16.259], [3.024, 2.984, 17.474], [5.91, 10.641, 12.69], [7.719, 7.525, 12.271], [0.624, 4.073, 15.938], [10.634, 0.034, 14.005], [9.264, 6.769, 14.6], [2.711, 8.887, 15.863], [6.218, 0.522, 9.715], [5.866, 8.27, 14.46]]}, "run_times": ["melt and quench of 2 cells with the learned potential PET-MAD, 64 runs (159 atoms): 2,038 to 5,096 s each on 4 vCPUs (AMD EPYC, Intel Xeon).", "r²SCAN relaxation, 122 runs (159 atoms): 91 to 1,051 s each on 16 vCPUs (AMD EPYC, Intel Xeon).", "HSE06 single point, 4 runs (159 atoms): 439 to 852 s each on 16 vCPUs (AMD EPYC, Intel Xeon)."]}